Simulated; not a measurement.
{"formula": "Mg7Sn", "space_group": "I4/mmm", "property": "surface energy and work function", "of": {"face": "(0 0 1)", "terminations": ["MgSn, with 2 Mg at 2.23 Å beneath it as cut", "2 Mg, with 2 Mg at 2.26 Å and 2 Mg at 4.52 Å beneath it as cut"]}, "method": {"name": "r²SCAN on a slab", "program": "dft", "known_error": "In our r²SCAN tests, work functions were 0.2 eV too low on average and up to 0.7 (37 faces of 16 crystals), and five elements' mean surface energies within 21% of measurement; compounds' are untested."}, "notes": ["The surface stress is rough: in our test on one face of a metal, it went from 0.8 to 1.9 N/m with the mesh and the thickness.", "The cut breaks 20.0 Mg–Mg (3.16 Å) and 20.0 Mg–Sn (3.16 Å) bonds per nm², for the two new faces together.", "The slab's two sides differ, so its energy and stress are their means, and any pair of numbers is in the order of the terminations.", "The slab is bare and stoichiometric. A learned potential (PET-OMat) chose its cut and starting positions, from which r²SCAN relaxed it, with its middle held. A reconstruction may have been missed, and no other thickness was tried.", "The values leave out spin–orbit coupling."], "values": {"mean_surface_energy_J_per_m2": 0.71, "work_function_eV": [3.86, 3.84], "mean_tensile_surface_stress_averaged_over_directions_N_per_m": 1.3, "outer_atoms_move_out_from_slab_middle_A": [{"Sn": -0.11, "Mg": 0.06}, {"Mg": 0.04}]}, "structure": {"cell": {"a": 4.476, "c": 17.97}, "sites": [["Mg", "2a", 0, 0, 0], ["Mg", "4e", 0, 0, 0.2479], ["Mg", "8g", 0, 0.5, 0.1243], ["Sn", "2b", 0, 0, 0.5]], "relaxed_in": "r²SCAN", "starting_structure": "a calculated one from the Alexandria database", "slab": {"atoms": 16, "thickness_A": 18.0, "surface_cell": {"a": 4.48, "b": 4.48, "gamma": 90.0}}}, "ground_state": {"method": "r²SCAN", "program": "dft", "energy_above_hull_meV_per_atom": 42, "magnetic_order": "none"}, "notes_on_the_results": {"notes": ["Another cut of this face gives 0.81 J/m², as the mean of its two sides."]}, "run_times": {"this_property": ["The learned potential PET-OMat, first guess at the structure, which DFT may not use (8 atoms): 9 s on 4 vCPUs (AMD EPYC).", "The learned potential PET-OMat, screening and relaxations of candidate slabs, 3 runs (at most 112 atoms): from 31 s (1 face) to 3.4 min (14 faces) on 16 vCPUs (AMD EPYC), summing to 4.7 min.", "r²SCAN relaxation in a fixed cell, 5 runs (cell with vacuum): from 10 s (16 atoms, 81 k-points, 4 steps) to 2.0 min (48 atoms, 20 k-points, 4 steps) on 16 vCPUs (Intel Xeon), summing to 4.5 min.", "r²SCAN single point, 7 runs: from 12 s (16 atoms, 169 k-points, cell with vacuum) to 2.1 min (48 atoms, 42 k-points, cell with vacuum) on 16 vCPUs (Intel Xeon), summing to 6.6 min.", "r²SCAN single point, 2 runs (8 atoms): 85 s (1,352 k-points) and 2.1 min (1,170 k-points) on 4 vCPUs (Intel Xeon).", "Together these used 4.5 vCPU-hours.", "These runs were for 5 cuts of its faces together."]}}